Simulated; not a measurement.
{"formula": "Pa2Np2S7", "space_group": "Cm", "property": "Mössbauer parameters", "of": {"nucleus": "237Np"}, "method": {"name": "r²SCAN", "program": "dft", "known_error": "In our tests its isomer shifts missed 6 measured ones by 6 mm/s on average, of a range of 92."}, "notes": ["The parameters are for atoms at rest. They are calculated with harder PAW data than usual. Velocities are for the γ ray of 59.54 keV. The coupling is eQVzz, for the ground level's tabulated quadrupole moment Q of +3886 mb (Stone, IAEA, INDC(NDS)-0833, 2021). A site's number counts its element's sites in the structure's order.", "The isomer shift is against NpAl₂, from the density at the nucleus by a straight line that is fitted to the measured shifts of 6 sites. So few sites, of which only one is in a metal, make the known error itself unsure. The one of Np(VI) was missed by 16 mm/s when it was left out of the fit. We haven't compared this nucleus's calculated couplings with measured ones.", "Spin–orbit coupling is left out, which can move the gradients at and beside Pa and Np. In our tests it moved some heavy elements' by next to nothing, and Bi's in Bi₂Se₃ by over half.", "The gradients are those of the magnetic state, whose order, uneven filling of the orbitals or slight distortion can give a site a gradient or an asymmetry that the structure's symmetry forbids.", "The remaining notes are on the crystal's structure and ground state.", "Few compounds of Pa have been made, so a missing competing phase is likelier than usual.", "A partly filled 5f shell has several states in r²SCAN, and a calculation can end in one that is up to 0.1 eV per atom above the lowest, with another gap and another ranking of the magnetic orders. An order of the 5f electrons can distort a crystal far more here than it really does: in our tests it strained a cubic one by 3.5%.", "The ground state's moments on protactinium and neptunium are the spins alone, without the orbital moments that spin–orbit coupling brings. The real moments on protactinium and neptunium, and their order, may be quite different, or they may vanish.", "r²SCAN puts the filled 5f levels of protactinium and neptunium too high and the empty ones too low, so the real gap may be much wider than r²SCAN's.", "The ground state's two gaps alone don't show whether spin–orbit coupling has inverted the bands.", "With spin–orbit coupling a gap in r²SCAN is usually too narrow, unless the bands are inverted, so it needn't be nearer the real one than the gap without.", "r²SCAN can choose the wrong magnetic order, or give one to a crystal that really has none."], "structure": {"cell": {"a": 16.41, "b": 3.904, "c": 8.734, "beta": 119.66}, "sites": [["Pa", "2a", 0, 0, 0], ["Pa", "2a", 0.4818, 0, 0.4657], ["Np", "2a", 0.2358, 0, 0.4685], ["Np", "2a", 0.7298, 0, 0.9212], ["S", "2a", 0.1217, 0, 0.6305], ["S", "2a", 0.209, 0, 0.1268], ["S", "2a", 0.3472, 0, 0.8589], ["S", "2a", 0.5397, 0, 0.8274], ["S", "2a", 0.5896, 0, 0.2773], ["S", "2a", 0.8716, 0, 0.5311], ["S", "2a", 0.9136, 0, 0.2093]], "relaxed_in": "r²SCAN", "starting_structure": "a calculated one from the Alexandria database"}, "values": {"sites": {"Np1": {"isomer_shift_mm_per_s": 23, "quadrupole_coupling_mm_per_s": null}, "Np2": {"isomer_shift_mm_per_s": 22, "quadrupole_coupling_mm_per_s": null}}, "mean_isomer_shift_mm_per_s": 23}, "ground_state": {"method": "r²SCAN", "program": "dft", "energy_above_hull_meV_per_atom": 22, "magnetic_order": "antiferromagnetic"}, "notes_on_the_results": {"notes": ["At Np1 the calculation gives a quadrupole coupling eQVzz of +39.43 mm/s, from Vzz = +20.2 along b and η = 0.36, with Vzz in 10²¹ V/m².", "At Np2 the calculation gives a quadrupole coupling eQVzz of +24.39 mm/s, from Vzz = +12.5 at 46° to its shortest bond (to S) and η = 0.62, with Vzz in 10²¹ V/m².", "No quadrupole coupling is given as a value, since the f shell may be partly filled, and this calculation can't be relied on for which of its orbitals are filled.", "No hyperfine field is given, since at Np it usually comes mostly from the 5f electrons' orbital moment, which needs spin–orbit coupling.", "The remaining notes are on the crystal's structure and ground state.", "The crystal's relaxation began in space group Imm2 with 11 atoms in the primitive cell, and didn't keep that symmetry."]}, "run_times": {"this_property": ["r²SCAN single point with electric field gradients (22 atoms, 84 k-points, spin-polarised, 800 eV cutoff): 18 min on 16 vCPUs (Intel Xeon)."]}}